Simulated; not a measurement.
{"formula": "BaS", "space_group": "Fm-3m", "property": "the thermal expansion, the Grüneisen parameter, and the volume and bulk modulus when warm", "method": {"name": "quasi-harmonic phonons, starting from the crystal as relaxed in r²SCAN+rVV10", "program": "The DFT code; the learned potential PET-OMAD; the learned potential PET-MAD; the learned potential PET-OMat", "settings": {"functional": "r2SCAN", "axes": false}, "run_in": "r²SCAN+rVV10", "by_quantity": ["bulk modulus: r²SCAN+rVV10, Reuss's bound at 300 K", "Grüneisen parameter, linear thermal expansion: r²SCAN+rVV10, quasi-harmonic to first order, at 300 K", "heat capacity: r²SCAN+rVV10, quasi-harmonic to first order, at constant pressure, with the electrons' part, if any, at 300 K", "mean linear thermal expansion: r²SCAN+rVV10, quasi-harmonic to first order"], "in_general": "Phonons at a few wavevectors are calculated with the crystal pulled and pushed, after relaxing it in the chosen functional. Grüneisen's relation gives the expansion, at the volume of 0 K. Further anharmonicity and magnetic disorder are left out. For 50 simple crystals at 300 K, PBEsol and r²SCAN were typically 5–10% off measurement, and one time in ten a quarter off (Adachi, 2009; Corruccini and Gniewek, 1961; others). The DFT code gives the forces and stresses. Our own scripts take the compliance and the phonons by finite differences, and sum over the modes. Learned potentials, on structures that they relaxed, usually guide the choice of wavevectors and swelling.", "caveats": ["Learned potentials only chose its wavevectors and screened its stability.", "Here the full approximation takes each frequency as a straight line in the strain. In our test on seven cubic crystals, a fifth to a third of its rise over the first-order value came from that simplification.", "This first-order formula was chosen here over the full quasi-harmonic one because it matched measured expansions better, and this crystal may have been among those compared."]}, "caution": "Some of these results are doubtful; see the notes after them.", "structure": {"cell": {"a": 6.392}, "sites": [["Ba", "4a", 0, 0, 0], ["S", "4b", 0.5, 0.5, 0.5]], "relaxed_in": "r²SCAN+rVV10", "starting_structure": "a measured one from the Crystallography Open Database"}, "values": {"mean_linear_thermal_expansion_at_300_K_by_r²SCAN+rVV10_in_10⁻⁶/K": 11.8, "mean_linear_thermal_expansion_from_300_to_1000_K_by_r²SCAN+rVV10_in_10⁻⁶/K": 12.1, "mean_Grüneisen_parameter_at_300_K_by_r²SCAN+rVV10": 1.34, "thermal_pressure_coefficient_at_300_K_by_r²SCAN+rVV10_in_MPa/K": 1.62, "Reuss_bulk_modulus_at_300_K_by_r²SCAN+rVV10_in_GPa": "44.7 (and 46.7 at 0 K without vibrations)", "heat_capacity_at_constant_pressure_at_300_K_by_r²SCAN+rVV10_in_J/(K·mol_of_atoms)": 24.3, "volume_at_300_K_with_vibrations_by_r²SCAN+rVV10_in_Å³_per_atom": "33.02 (and 32.65 without them)", "mean_linear_thermal_expansion_at_300_K_in_the_full_quasi-harmonic_approximation_by_r²SCAN+rVV10_in_10⁻⁶/K": 12.5, "share_of_the_positive_part_of_the_expansion_at_300_K_that_modes_with_a_negative_Grüneisen_parameter_cancel_by_r²SCAN+rVV10_in_%": 3}, "notes_on_the_results": {"notes": ["Thermal expansion, quasi-harmonic to first order, in the DFT code with r²SCAN+rVV10. The phonons are frozen waves at 5 special wavevectors, in supercells of up to 8 atoms, with the crystal pulled and pushed by up to 0.8%. The wavevectors were chosen by the learned potentials PET-OMAD and PET-MAD, which give 14.5 and 12.2 × 10⁻⁶/K for the mean coefficient, on structures that the potentials relaxed and DFT didn't. In our tests such a set typically missed a denser one's mean coefficient by 1%, and one time in ten by 4%.", "At 300 K the mean linear coefficient is 11.8 × 10⁻⁶/K. The mean coefficient is 8.6 at 100 K, 11.2 at 200 K, 12.0 at 400 K, 12.1 at 500 K, 12.2 at 700 K, 12.2 at 1000 K and 12.3 at 1300 K, and averages 12.1 from 300 to 1000 K. The modes and the stiffness are kept as at 0 K, so a real crystal's coefficient usually rises further when hot.", "At 300 K the coefficient is the mean Grüneisen parameter, 1.34, times the heat capacity, 1.22 J/(K cm³), over three times the bulk modulus, 46.0 GPa by Reuss's bound, all at the volume that zero-point motion gives at 0 K. The first two multiply to the thermal pressure coefficient, by which the pressure rises at fixed volume: 1.62 MPa/K. The full quasi-harmonic approximation, which lets the crystal soften as it swells, gives 12.5 × 10⁻⁶/K, and in insulators tends to overshoot. Here the full approximation takes each frequency as a straight line in the strain. In our test on seven cubic crystals, a fifth to a third of its rise over the first-order value came from that simplification.", "The lower half of the modes, at 83 cm⁻¹ on average and with 94% of their kinetic energy on Ba, have a Grüneisen parameter of 1.02, and add 4.6 × 10⁻⁶/K to the mean coefficient. For the upper half (183 cm⁻¹, 94% on S) those are 1.67 and 7.1. In our test, a finer set of wavevectors typically moved such a parameter by under 0.1, but by up to 0.4, and a frequency by up to 6%. Modes with a negative Grüneisen parameter cancel 3% of what the rest adds.", "Zero-point motion changes the static crystal's volume by +0.38%, and warming to 300 K by a further +0.78%, which makes 33.02 Å³ per atom. That takes the bulk modulus from the static crystal's 46.7 GPa to 44.7. The heat capacity at 300 K is 24.0 J/(K·mol of atoms) at constant volume, and 24.3 at constant pressure.", "The calculated modes' frequencies follow, in cm⁻¹ at the volume of 0 K, with each one's Grüneisen parameter under an even pressure in brackets. At q = (1/4, 1/4, 1/4), which stands for 12.5% of the zone: 2 × 56 (1.97), 88 (1.06), 2 × 161 (2.00), 246 (1.05). At q = (1/2, 0, 0), which stands for 12.5% of the zone: 2 × 46 (−0.70), 100 (2.16), 2 × 159 (2.17), 223 (0.95). At q = (3/4, 1/4, 1/4), which stands for 37.5% of the zone: 71 (1.04), 84 (1.33), 111 (0.87), 165 (1.95), 172 (1.78), 206 (1.21). At q = (1/2, 1/2, 0), which stands for 25.0% of the zone: 72 (−0.11), 76 (2.19), 115 (1.45), 168 (1.78), 169 (1.99), 221 (1.06). At W, which stands for 12.5% of the zone: 2 × 88 (0.23), 95 (1.60), 2 × 174 (1.77), 186 (1.45). Here q is in the reciprocal axes of the conventional cell.", "In DFT the crystal is stable at the wavevectors that were calculated, near the volume that zero-point motion gives it, and hasn't been tested elsewhere. It is stable throughout the zone in the learned potentials PET-OMAD, PET-MAD and PET-OMat, on structures that the potentials relaxed and DFT didn't. Left out are defects, melting and other changes of phase, and any anharmonicity beyond the modes' shift with strain."], "on_the_method": {"caveats": ["The wavevectors were chosen by the learned potentials PET-OMAD and PET-MAD, which give 14.5 and 12.2 × 10⁻⁶/K for the mean coefficient, on structures that the potentials relaxed and DFT didn't. In our tests such a set typically missed a denser one's mean coefficient by 1%, and one time in ten by 4%.", "For the upper half (183 cm⁻¹, 94% on S) those are 1.67 and 7.1. In our test, a finer set of wavevectors typically moved such a parameter by under 0.1, but by up to 0.4, and a frequency by up to 6%."]}}, "run_times": {"this_calculation": ["The learned potential PET-OMAD, relaxation, and quasi-harmonic phonons in supercells (2-atom unit cell): 25 s on 4 vCPUs (AMD EPYC).", "The learned potential PET-MAD, relaxation, and quasi-harmonic phonons in supercells (2-atom unit cell): 23 s on 4 vCPUs (AMD EPYC).", "The learned potential PET-OMat, relaxation, and quasi-harmonic phonons in supercells (2-atom unit cell): 22 s on 4 vCPUs (AMD EPYC).", "r²SCAN+rVV10 single point, 18 runs: from 4 s (2 atoms, 7×7×7 k-mesh) to 5.5 min (8 atoms, 72 k-points) on 4 vCPUs (Intel Xeon), summing to 56 min.", "Together these used 3.8 vCPU-hours."]}}